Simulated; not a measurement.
{"formula": "Rb3V2Cl2F5", "space_group": "I4/mmm", "property": "relaxed structure and formation energy", "method": {"name": "r²SCAN+U (U = 1 eV on V)", "program": "dft", "known_error": "On oxides and halides with a U in our tests, it missed measured formation enthalpies by 0.03 eV per atom and volumes by 1% on average. Its competing phases and elements may have used any of our builds. Put on one zero, their energies agreed within 0.13 meV per atom in nine of ten, but about one magnetic run in fifty ended in another state."}, "notes": ["A learned potential took the relaxation's first steps, and DFT finished it. No distortion of lower symmetry was looked for, except any that an order of spins or orbitals brings, so the crystal may be unstable against one.", "The hull is built from a list of measured and predicted phases of these elements, in the same method. Most of those were relaxed by a learned potential and then loosely by DFT, which in a few left the potential's cell as it was.", "The energies of the metals with a U, and of O₂, F₂ and Cl₂, each have a shift that is fitted to measured formation enthalpies.", "In our tests on fluorides of Cr and Co, the method favoured the metal's higher valence by about 0.2 eV per metal atom, which bears on the energy above the hull.", "A label such as Rb1 counts that element's sites, in the structure's order.", "The formation energy is relative to bcc Rb, V's fitted energy, Cl₂'s fitted energy and F₂'s fitted energy.", "Our list of phases has no other structure of this formula, so none was compared.", "Its gap is called direct or indirect in the zone of the magnetic cell, which is twice as large as the crystal's primitive cell and folds its bands.", "In our tests on five chlorides and bromides, the gap in r²SCAN with a U was up to 1.5 eV too narrow. We have tested no fluoride, whose gap may be several eV too narrow.", "r²SCAN+U can choose the wrong magnetic order, or give one to a crystal that really has none."], "values": {"formation_energy_eV_per_atom": -2.742, "energy_above_hull_meV_per_atom": 28, "band_gap_eV": 3.58, "gap_is_direct": false, "least_direct_gap_eV": 3.6, "density_g_per_cm3": 3.88, "volume_Å3_per_atom": 18.71, "magnetic_order": "antiferromagnetic", "kind_of_order_is_decided_in_this_method": true, "net_moment_μB_per_formula_unit": 0.0, "dimensions_of_bonding": 3, "is_polar": false, "nearest_neighbours_Å": {"V–F": 2.07, "V–Cl": 2.52, "Rb–F": 2.95}, "neighbours": {"Rb1": "12 F (8 at 2.95 and 4 at 3.05 Å) [RbF₁₂ cuboctahedron]", "Rb2": "4 F at 2.98 Å and 5 Cl (4 at 3.10 and 1 at 3.39 Å)", "V": "5 F (1 at 2.07 and 4 at 2.16 Å) and 1 Cl at 2.52 Å [VF₅Cl octahedron]", "Cl": "1 V at 2.52 Å and 5 Rb (4 at 3.10 and 1 at 3.39 Å)", "F1": "2 V at 2.07 Å (180° apart) and 4 Rb at 3.05 Å", "F2": "2 V at 2.16 Å (177° apart) and 4 Rb (2 at 2.95 and 2 at 2.98 Å)"}, "shortest_distances_of_other_pairs_Å": {"Rb–V": 3.65}, "lowest_mixture_of_other_formulas": [{"formula": "RbVF3", "space_group": "Pm-3m", "share_of_atoms": 0.694, "formation_energy_eV_per_atom": -3.074, "structure_is_from": "the Materials Project"}, {"formula": "RbCl", "space_group": "Fm-3m", "share_of_atoms": 0.167, "formation_energy_eV_per_atom": -2.213, "structure_is_from": "the Materials Project"}, {"formula": "RbVCl3", "space_group": "P6_3/mmc", "share_of_atoms": 0.139, "formation_energy_eV_per_atom": -1.916, "structure_is_from": "the Materials Project"}], "energy_above_that_mixture_meV_per_atom": 28}, "structure": {"cell": {"a": 4.317, "c": 24.092}, "sites": [["Rb", "2a", 0, 0, 0], ["Rb", "4e", 0, 0, 0.1689], ["V", "4e", 0, 0, 0.4141], ["Cl", "4e", 0, 0, 0.3097], ["F", "2b", 0, 0, 0.5], ["F", "8g", 0, 0.5, 0.0837]], "relaxed_in": "r²SCAN+U (U = 1 eV on V)", "before_relaxation": {"source": "a calculated one from the Alexandria database", "space_group": "I4/mmm", "cell": {"a": 4.389, "c": 24.676}, "sites": [["Rb", "2a", 0, 0, 0], ["Rb", "4e", 0, 0, 0.1706], ["V", "4e", 0, 0, 0.4142], ["Cl", "4e", 0, 0, 0.3109], ["F", "2b", 0, 0, 0.5], ["F", "8g", 0, 0.5, 0.0843]]}}, "notes_on_the_results": {"notes": ["Through its 1 Cl and 5 F, V shares corners with 5 V (V–F–V 177 to 180°). That count leaves out Rb.", "Occupations of the d shells' natural orbitals, out of 1 for each spin, with U = 1 eV on V: V, majority 1.00, 0.99 × 2, 0.12, 0.10 and minority 0.10, 0.08, 0.04 × 2, 0.03."]}, "run_times": {"relaxation_and_ground_state": ["The learned potential PET-OMat, first guess at the structure, which DFT may not use (12 atoms): 9 s on 4 vCPUs (AMD EPYC).", "r²SCAN+U single point, 12 runs (spin-polarised): from 9 s (12 atoms, 25 k-points, light settings) to 40 s (12 atoms, 200 k-points) on 4 vCPUs (Intel Xeon), summing to 4.1 min.", "r²SCAN+U single point, 3 runs (24 atoms, spin-polarised): from 9 s (36 k-points, light settings) to 23 s (100 k-points) on 16 vCPUs (Intel Xeon), summing to 42 s.", "r²SCAN+U relaxation (12 atoms, 49 k-points, spin-polarised, 6 steps): 31 s on 4 vCPUs (Intel Xeon).", "r²SCAN+U single point (12 atoms, 25 k-points, light settings): 7 s on 4 vCPUs (Intel Xeon).", "r²SCAN+U single point with band energies, 2 runs (24 atoms, 100 k-points, spin-polarised): 27 s (bands at 25 k-points) and 56 s (bands at 48 k-points) on 16 vCPUs (Intel Xeon).", "Together these used 53 vCPU-minutes."]}}